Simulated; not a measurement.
{"formula": "C13H11Br2NO", "space_group": "P-1", "property": "relaxed structure and formation energy", "method": {"name": "r²SCAN+rVV10", "program": "dft", "known_error": "On molecular and organic crystals with hydrogen in our tests, none with a Hubbard U, it put 14 formation energies 0.1 eV per atom below their measured enthalpies, and made volumes 5% too small, on average. Its competing phases and elements may have used any of our builds. Put on one zero, their energies agreed within 0.13 meV per atom in nine of ten, but about one magnetic run in fifty ended in another state."}, "notes": ["The hull is built from a list of measured and predicted phases of these elements, in the same method. Most of those were relaxed by a learned potential and then loosely by DFT, which in a few left the potential's cell as it was.", "The formation energy leaves out zero-point energy, which matters with so much hydrogen.", "The cohesive energy is relative to free atoms, and not to free molecules.", "An organic compound can lie far above the hull and still keep, since its bonds change only over high barriers.", "The groups are judged by their atoms' distances, and leave out bonds to metals.", "A label such as C1 counts that element's sites, in the structure's order.", "The formation energy is relative to graphite, H₂ molecules, O₂ molecules, N₂ molecules and solid Br₂.", "Our list of phases has no other structure of this formula, so none was compared."], "caution": "Some of these results are doubtful; see the notes after them.", "values": {"formation_energy_eV_per_atom": -0.113, "energy_above_hull_meV_per_atom": 209, "cohesive_energy_eV_per_atom": 4.99, "band_gap_eV": 1.91, "gap_is_direct": false, "least_direct_gap_eV": 1.97, "density_g_per_cm3": 1.98, "volume_Å3_per_atom": 10.67, "magnetic_order": "none", "covalent_groups_of_non_metals_per_formula_unit": {"C13H9BrN": 1, "H2O": 1}, "dimensions_of_bonding": 0, "is_polar": false, "nearest_neighbours_Å": {"H–O": 0.98, "C–H": 1.08, "C–C": 1.35, "C–N": 1.35, "C–Br": 1.89, "H–Br": 2.28}, "neighbours": {"C1, C2, C7, C9, C11, C12 and C13": "1 H at 1.08 to 1.09 Å and 2 C at 1.35 to 1.42 Å (C–C–C 118 to 121°)", "C3 and C5": "1 H at 1.08 Å, 1 N at 1.35 to 1.39 Å and 1 C at 1.35 to 1.38 Å (N–C–C 121°)", "C4 and C8": "3 C at 1.38 to 1.44 Å", "C6": "2 C at 1.37 and 1.42 Å (123° apart) and 1 Br at 1.89 Å", "C10": "2 C at 1.39 and 1.42 Å and 1 N at 1.40 Å", "H1, H2, H3, H4, H5, H7, H8, H9 and H11": "1 C at 1.08 to 1.09 Å", "H6 and H10": "1 O at 0.98 Å, facing 1 Br at 2.28 to 2.32 Å (O–H···Br 173 to 177°)", "O": "2 H at 0.98 Å (103° apart)", "N": "3 C (1 at 1.35, 1 at 1.39 and 1 at 1.40 Å)", "Br1": "1 C at 1.89 Å", "Br2": "2 H at 2.28 and 2.32 Å (84° apart)"}, "lowest_mixture_of_other_formulas": [{"formula": "C", "share_of_atoms": 0.429}, {"formula": "NH4Br", "space_group": "P-43m", "share_of_atoms": 0.214, "formation_energy_eV_per_atom": -0.6, "structure_is_from": "the Materials Project"}, {"formula": "CH4", "space_group": "I-43m", "share_of_atoms": 0.179, "formation_energy_eV_per_atom": -0.258, "structure_is_from": "the Materials Project"}, {"formula": "(H3O)Br", "space_group": "R3m", "share_of_atoms": 0.179, "formation_energy_eV_per_atom": -0.827, "structure_is_from": "the Materials Project"}], "energy_above_that_mixture_meV_per_atom": 209}, "structure": {"cell": {"a": 7.06, "b": 9.553, "c": 10.225, "alpha": 68.73, "beta": 85.63, "gamma": 68.76}, "sites": [["C", "2i", 0.0887, 0.1386, 0.1963], ["C", "2i", 0.1241, 0.017, 0.3239], ["C", "2i", 0.1316, 0.2234, 0.9454], ["C", "2i", 0.1585, 0.1015, 0.0747], ["C", "2i", 0.1668, 0.32, 0.7013], ["C", "2i", 0.2263, 0.8551, 0.3344], ["C", "2i", 0.2233, 0.2941, 0.5802], ["C", "2i", 0.2594, 0.9369, 0.0857], ["C", "2i", 0.292, 0.8126, 0.22], ["C", "2i", 0.2887, 0.0325, 0.8327], ["C", "2i", 0.3127, 0.1352, 0.5809], ["C", "2i", 0.3205, 0.9074, 0.9621], ["C", "2i", 0.3452, 0.0078, 0.7045], ["H", "2i", 0.0084, 0.2629, 0.1867], ["H", "2i", 0.0563, 0.3493, 0.9305], ["H", "2i", 0.0754, 0.0443, 0.4174], ["H", "2i", 0.0979, 0.4368, 0.7105], ["H", "2i", 0.2019, 0.3955, 0.4826], ["H", "2i", 0.2865, 0.4747, 0.961], ["H", "2i", 0.3664, 0.688, 0.2293], ["H", "2i", 0.3546, 0.1185, 0.4819], ["H", "2i", 0.3957, 0.7852, 0.9642], ["H", "2i", 0.4079, 0.5317, 0.8358], ["H", "2i", 0.4168, 0.8837, 0.7111], ["O", "2i", 0.2914, 0.4968, 0.86], ["N", "2i", 0.1956, 0.1916, 0.8276], ["Br", "2i", 0.2738, 0.6966, 0.5173], ["Br", "2i", 0.2964, 0.4174, 0.2017]], "relaxed_in": "r²SCAN+rVV10", "before_relaxation": {"source": "a measured one from the Crystallography Open Database", "space_group": "P-1", "cell": {"a": 7.315, "b": 9.714, "c": 10.352, "alpha": 68.69, "beta": 86.21, "gamma": 68.3}, "sites": [["C", "2i", 0.094, 0.1343, 0.1948], ["C", "2i", 0.124, 0.018, 0.3152], ["C", "2i", 0.1339, 0.2209, 0.9466], ["C", "2i", 0.1619, 0.1039, 0.0721], ["C", "2i", 0.171, 0.3146, 0.7039], ["C", "2i", 0.221, 0.8598, 0.3261], ["C", "2i", 0.227, 0.2895, 0.588], ["C", "2i", 0.257, 0.9394, 0.0828], ["C", "2i", 0.282, 0.8204, 0.2142], ["C", "2i", 0.29, 0.0369, 0.8329], ["C", "2i", 0.313, 0.132, 0.5908], ["C", "2i", 0.317, 0.914, 0.9605], ["C", "2i", 0.346, 0.0103, 0.7093], ["H", "2i", 0.0276, 0.2388, 0.1892], ["H", "2i", 0.0698, 0.3259, 0.9402], ["H", "2i", 0.0793, 0.0406, 0.3942], ["H", "2i", 0.1128, 0.419, 0.6999], ["H", "2i", 0.2095, 0.3751, 0.5048], ["H", "2i", 0.29, 0.475, 0.95], ["H", "2i", 0.3411, 0.7138, 0.2243], ["H", "2i", 0.3475, 0.1147, 0.5085], ["H", "2i", 0.378, 0.8097, 0.9644], ["H", "2i", 0.4, 0.517, 0.843], ["H", "2i", 0.405, 0.9069, 0.7108], ["O", "2i", 0.2989, 0.495, 0.8639], ["N", "2i", 0.1944, 0.1927, 0.8308], ["Br", "2i", 0.2668, 0.7019, 0.5081], ["Br", "2i", 0.2965, 0.419, 0.2039]]}}, "measured": ["Measured at 298 K: a = 7.315 Å, b = 9.714 Å, c = 10.352 Å, α = 68.69°, β = 86.21° and γ = 68.30° (Stratford et al., CrystEngComm, 2014; COD 7218500). The relaxed volume is 5.8% smaller. In the measured cell, the relaxed fractional coordinates put every atom but H within 0.10 Å of its measured place, and every H within 0.27 Å. A measured place of H is often rough, above all where it was found with X-rays, which hardly see H and put it too near the atom that it is bonded to."], "notes_on_the_results": {"notes": ["DFT reaches this structure both by itself and after a learned potential has taken the relaxation's first steps. No distortion of lower symmetry was looked for, except any that an order of spins or orbitals brings, so the crystal may be unstable against one.", "Its volume ends 6% smaller than in the measured structure from which it began. The calculation leaves out thermal and zero-point expansion.", "The strongest bonds, judged by their lengths, form separate C₁₃H₉NBr and H₂O groups and single Br atoms, and the shortest contact between those is H–H at 2.01 Å. That joins two of one kind of part, and not parts of different kinds. Between atoms other than H it is C–O at 3.03 Å.", "No moments survive from a start with parallel spins.", "The band gap is indirect, from the zone-boundary point k = (0, 0.5, 0.5) to the zone-boundary point k = (0.5, 0.5, 0.5). The least direct gap lies at the zone-boundary point k = (0.5, 0.5, 0.5). Here k is in the reciprocal axes of the conventional cell.", "In our tests on crystals of molecules, so narrow a gap in r²SCAN+rVV10 was typically 25 to 40% narrower than HSE06's, which may itself be too narrow."]}, "run_times": {"relaxation_and_ground_state": ["The learned potential PET-MAD, first guess at the structure, which DFT may not use (56 atoms): 33 s on 4 vCPUs (AMD EPYC).", "r²SCAN+rVV10 single point, 2 runs (56 atoms, spin-polarised): 14 s (18 k-points) and 21 s (16 k-points) on 16 vCPUs (AMD EPYC).", "r²SCAN+rVV10 relaxation, 5 runs (56 atoms): from 15 s (24 k-points, 2 steps) to 36 s (18 k-points, 14 steps) on 16 vCPUs (AMD EPYC), summing to 2.0 min.", "r²SCAN+rVV10 single point with band energies, 3 runs (56 atoms, 24 k-points): from 11 s (bands at 15 k-points) to 23 s (bands at 85 k-points) on 16 vCPUs (AMD EPYC), summing to 51 s.", "Together these used 57 vCPU-minutes."]}}